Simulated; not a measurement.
{"formula": "BiInO3", "space_group": "Pna2_1", "property": "surface energy and band edges", "of": {"face": "(1 0 0)", "termination": "O, with O at 0.22 Å and Bi at 0.85 Å beneath it as cut"}, "method": {"name": "r²SCAN on a slab, with HSE06 for the band edges that are marked so", "program": "dft", "known_error": "In our tests on ten faces, ionisation energies were on average 0.4 eV off in HSE06 and 0.8 in r²SCAN, and up to 1.1 and 1.7 too low (MgO), and seven faces' affinities 0.3 and 0.4 eV off on average, and up to 0.9 and 1.2; the surface energy is untested."}, "notes": ["The band edges are the crystal's own, and leave out the face's states in the gap.", "The cut breaks 8.4 Bi–O (2.44 to 2.53 Å) and 8.4 In–O (2.17 to 2.21 Å) bonds per nm², for the two new faces together.", "The slab is bare and stoichiometric. A learned potential (PET-OMat) chose its cut and starting positions, from which r²SCAN relaxed it, with its middle held. A reconstruction may have been missed.", "The remaining notes are on the crystal's structure and ground state.", "With spin–orbit coupling a gap in r²SCAN is usually too narrow, so it needn't be nearer the real one than the gap without."], "structure": {"cell": {"a": 5.964, "b": 5.624, "c": 8.437}, "sites": [["Bi", "4a", 0.062, 0.0049, 0], ["In", "4a", 0.0023, 0.5024, 0.2208], ["O", "4a", 0.0457, 0.6109, 0.4619], ["O", "4a", 0.1671, 0.163, 0.2253], ["O", "4a", 0.2046, 0.1971, 0.6427]], "relaxed_in": "r²SCAN", "starting_structure": "a calculated one from the Materials Project", "slab": {"atoms": 60, "thickness_A": 17.9, "surface_cell": {"a": 5.62, "b": 8.44, "gamma": 90.0}}}, "values": {"surface_energy_J_per_m2": 0.93, "ionisation_energy_eV": 6.39, "electron_affinity_eV": 2.92, "ionisation_energy_hse06_eV": 6.87, "electron_affinity_hse06_eV": 2.69, "gap_at_face_eV": 2.93, "filled_surface_states_above_valence_top_eV": 0.13, "empty_surface_states_below_conduction_bottom_eV": 0.41, "tensile_surface_stress_averaged_over_directions_N_per_m": 1.5, "outer_atoms_move_out_from_slab_middle_A": {"O": -0.19}}, "ground_state": {"method": "r²SCAN", "program": "dft", "energy_above_hull_meV_per_atom": 29, "magnetic_order": "none"}, "notes_on_the_results": {"notes": ["The values leave out spin–orbit coupling, which takes the crystal's gap from 3.47 to 3.06 eV, and can move both band edges.", "The remaining notes are on the crystal's structure and ground state.", "Without spin–orbit coupling, a wide gap in r²SCAN of an oxide of Bi is typically within about 10% of the measured edge of absorption."]}, "run_times": {"this_property": ["The learned potential PET-OMat, first guess at the structure, which DFT may not use (20 atoms): 8 s on 4 vCPUs (AMD EPYC).", "The learned potential PET-OMat, screening and relaxations of candidate slabs, 4 runs (at most 128 atoms): from 95 s (1 face) to 7.1 min (13 faces) on 16 vCPUs, summing to 13 min.", "r²SCAN single point, 10 runs: from 23 s (40 atoms, 12 k-points, cell with vacuum) to 6.4 min (60 atoms, 100 k-points, cell with vacuum) on 16 vCPUs (AMD EPYC), summing to 14 min.", "r²SCAN single point, 6 runs: from 13 s (20 atoms, 48 k-points) to 1.9 min (40 atoms, 6 k-points, cell with vacuum) on 4 vCPUs, summing to 5.2 min.", "r²SCAN relaxation in a fixed cell, 6 runs (cell with vacuum): from 80 s (40 atoms, 6 k-points, 8 steps) to 24 min (100 atoms, 4 k-points, 8 steps) on 16 vCPUs, summing to 39 min.", "r²SCAN single point with band energies, 3 runs (cell with vacuum): from 4.3 min (60 atoms, 12 k-points, bands at 29 k-points) to 11 min (100 atoms, 9 k-points, bands at 16 k-points) on 16 vCPUs (AMD EPYC), summing to 21 min.", "r²SCAN single point with band energies (20 atoms, 24 k-points, bands at 1 k-point): 11 s on 4 vCPUs (AMD EPYC).", "HSE06 single point with band energies (20 atoms, 24 k-points, bands at 7 k-points): 2.0 min on 16 vCPUs (AMD EPYC).", "HSE06 single point, 3 runs (cell with vacuum): from 8.5 min (40 atoms, 6 k-points) to 46 min (60 atoms, 4 k-points) on 16 vCPUs (AMD EPYC), summing to 67 min.", "Together these used 42 vCPU-hours.", "These runs were for 4 cuts of its faces together."]}}